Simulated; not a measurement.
{"material": "amorphous SiO₂/largely crystalline HfO₂ with an oxide layer of 50% Al and 50% Na", "family": "dipole layers between amorphous silica and largely crystalline hafnia", "design": {"dopant": "Na", "codopant": "Al", "share": 50}, "added_cations_1e14_per_cm2": {"Al": 3.63, "Na": 3.63}, "method": "Learned potentials made this structure. NEP89 quenched the two films, and PET-MAD relaxed them, and then, with every mass set to 25 u, melted the middle of the stack at 5000 K, held it at 3200 K for 4.5 ps, cooled it to 1400 K in 9 ps and then to 100 K, and relaxed it. r²SCAN at 500 eV (PAW, Γ point, dipole correction) then relaxed it for up to 12 steps, towards 0.12 eV/Å. Atoms tagged 0 stayed where the potentials put them, and those tagged 2 moved as one body. The undoped stacks' and crystalline oxides' values were calculated beforehand in the DFT code, with the same PAW files. A threshold shift is the vacuum step of a blank, which is the same stack with a layer of HfO₂, less this stack's.", "check_against_measurements": "This method missed its check: for six elements, differences between mean shifts were 0.32 V off, where 0.25 was allowed and predicting no change gives 0.44. That supports a large change's direction, and not its size. The other quantities are unchecked. Measured with Al alone, in other stacks: +40 mV for each 10¹⁴/cm² (Suarez-Segovia et al., IEEE Electron Device Letters), and +0.12 V for 0.56 nm of its oxide (Zheng et al., IEEE Transactions on Electron Devices, 2022). No measured shift was compared for Na.", "limits": "There is no silicon channel, gate metal or fixed charge, and the layer was put at the interface by hand. The potentials have no explicit long-range electrostatics. PET-MAD's energies favour large dipoles more than r²SCAN's do, so it probably exaggerates differences between layers. The slab's free faces can set its gap. The melt's height is fixed by an assumed volume for each oxide, which the added thickness mostly repeats.", "note": "This is one small glass. Its step scatters from glass to glass by 0.6 to 1.2 V, depending on the layer, so only the mean of many is a prediction. A state's shares are as the DFT code divides it among the atoms, and another division would give other shares.", "zero_of_the_shifts": "The blank only adds HfO₂ to HfO₂, which should shift nothing, yet its vacuum step lies 0.26 ± 0.05 V from that of the stack with no layer, for an unknown cause. So the zero of these shifts is unsure by about that much, and those from the blank were mostly more negative than the measured ones.", "threshold_shift_of_all_cells_V": {"mean": -0.811, "standard_error": 0.077, "cells": 125, "mean_from_the_stack_with_no_layer": -0.545}, "r2SCAN": {"vacuum_step_hafnia_less_silica_eV": -0.385, "slab_gap_eV": 4.079, "highest_filled_state_shares": {"O": 0.94, "Si": 0.04, "Hf": 0.0, "Al": 0.0, "Na": 0.01}, "lowest_empty_state_shares": {"O": 0.4, "Si": 0.0, "Hf": 0.6, "Al": 0.0, "Na": 0.0}, "threshold_shift_V": -1.135, "largest_force_left_eV_per_angstrom": 0.083, "dopants": {"Al": {"effective_coordination_number": 4.18, "oxygen_bond_angstrom": 1.786, "share_of_its_oxygens_on_Si": 0.2, "share_of_its_oxygens_on_Hf": 0.87}, "Na": {"effective_coordination_number": 4.18, "oxygen_bond_angstrom": 2.356, "share_of_its_oxygens_on_Si": 0.71, "share_of_its_oxygens_on_Hf": 0.36}}, "Si_O_Si_bridges": 43, "oxygens_on_one_Si": 10, "O_O_bonds": 0}, "structure_from_the_learned_potentials": {"cell_angstrom": [10.5, 10.5, 28.0], "elements": "O Si O Si O O O Si O O Si Si O O Si Si O Si O Si O O O O O O Si O O Si Si O Si O O O O O O O O O Si O Si Si Si Si O O O O O O O O Si Si O O O O Si Si O O Si O O O O Si O O Hf O Hf O O O O O O O Hf Hf O Hf O O O O O O O O O O O Hf O Hf O O O Hf Hf O Hf O Hf O O O O Hf O O O O O Hf Hf Hf O Hf O Hf O O O O O Hf Hf O Hf Hf Hf O Hf O Hf O O O Al O O Na Na Al Al Al Na O O Na O O", "tags": "1001101011100111000101100011100111001000000110010111100010001011001111101211211111111112221221112222222121112221222121212221111122212112222111221111111111111111", "positions_angstrom": [[6.406, 2.769, 17.483], [8.084, 5.656, 6.467], [2.458, 1.23, 7.664], [1.674, 2.158, 10.906], [4.103, 6.157, 9.799], [4.621, 7.228, 5.372], [2.46, 3.026, 9.726], [8.967, 0.831, 7.052], [5.282, 6.277, 12.156], [5.882, 7.894, 10.102], [4.176, 5.611, 13.206], [7.81, 8.662, 6.669], [7.625, 8.585, 8.302], [8.618, 8.632, 12.822], [2.293, 7.518, 12.024], [6.572, 9.147, 9.394], [8.011, 5.58, 8.096], [2.859, 3.557, 5.634], [8.404, 7.239, 6.14], [8.643, 8.744, 11.2], [5.014, 1.647, 7.11], [7.44, 9.709, 10.637], [2.739, 1.903, 12.044], [6.356, 9.006, 6.037], [0.539, 3.223, 7.832], [4.599, 8.04, 7.836], [6.816, 2.711, 11.071], [9.295, 4.716, 10.24], [8.555, 7.217, 10.521], [5.016, 5.669, 5.786], [3.93, 6.607, 8.262], [6.347, 2.1, 12.546], [1.206, 7.395, 9.11], [2.722, 6.028, 12.554], [9.648, 1.973, 6.103], [4.716, 5.544, 7.364], [1.223, 0.815, 10.146], [10.43, 6.488, 8.82], [6.643, 5.344, 5.702], [5.637, 10.237, 8.626], [2.336, 6.854, 8.02], [2.965, 3.714, 7.246], [6.07, 1.26, 8.257], [5.168, 1.34, 14.672], [4.762, 7.159, 10.927], [10.417, 3.417, 6.313], [4.815, 8.59, 6.306], [8.799, 9.72, 14.1], [9.85, 0.458, 8.346], [9.94, 9.587, 10.774], [9.195, 4.282, 12.862], [6.458, 4.225, 10.928], [1.414, 7.204, 10.707], [3.967, 4.629, 5.04], [7.546, 1.38, 7.61], [0.984, 8.976, 8.912], [6.746, 1.687, 14.094], [3.644, 0.997, 6.522], [3.87, 9.921, 6.091], [9.304, 4.615, 6.083], [8.428, 2.393, 11.019], [1.226, 3.705, 5.331], [8.988, 6.029, 9.398], [9.429, 3.63, 11.441], [8.76, 9.914, 6.264], [3.258, 1.998, 5.275], [0.207, 10.244, 9.516], [7.622, 0.325, 13.955], [6.046, 2.03, 9.693], [0.43, 2.983, 11.449], [7.598, 2.702, 15.052], [2.073, 2.758, 8.198], [8.619, 8.933, 15.489], [3.124, 8.963, 21.139], [8.443, 3.268, 16.934], [6.574, 7.615, 17.392], [1.372, 7.849, 21.424], [3.231, 2.982, 17.475], [1.265, 5.214, 18.433], [2.747, 0.344, 14.357], [1.661, 8.373, 13.2], [8.314, 5.144, 18.227], [8.386, 2.37, 19.22], [4.427, 6.412, 14.542], [3.063, 1.244, 18.716], [3.1, 6.337, 18.812], [8.333, 7.529, 19.319], [10.123, 10.436, 22.527], [8.371, 4.034, 22.953], [4.87, 4.033, 22.96], [3.355, 5.634, 16.932], [8.374, 1.228, 22.902], [1.374, 9.288, 22.951], [4.876, 7.557, 19.302], [5.026, 5.052, 18.76], [1.329, 2.254, 19.313], [10.122, 8.964, 21.138], [8.371, 9.286, 22.953], [4.872, 6.476, 22.903], [3.124, 5.183, 22.529], [10.119, 1.186, 20.942], [3.124, 10.433, 22.53], [1.369, 6.477, 22.896], [10.144, 7.879, 17.528], [1.368, 1.229, 22.899], [10.145, 1.108, 18.806], [10.093, 6.32, 18.804], [10.278, 10.408, 14.027], [6.622, 10.434, 22.529], [3.125, 3.714, 21.138], [8.371, 2.598, 21.427], [1.279, 10.359, 18.377], [6.618, 3.714, 21.14], [3.124, 1.187, 20.947], [4.873, 9.284, 22.956], [1.651, 4.368, 16.46], [6.617, 6.437, 20.947], [4.908, 10.382, 19.221], [6.62, 8.965, 21.137], [1.347, 7.596, 19.327], [10.122, 6.436, 20.943], [8.371, 7.849, 21.427], [6.621, 5.182, 22.531], [3.03, 7.233, 15.661], [4.837, 2.337, 19.359], [8.223, 8.835, 17.436], [10.095, 4.249, 16.302], [4.948, 9.051, 17.736], [1.375, 4.035, 22.953], [3.124, 6.437, 20.945], [4.876, 1.227, 22.905], [9.631, 1.719, 16.992], [8.374, 6.475, 22.897], [3.376, 2.344, 13.824], [6.671, 6.251, 18.864], [10.123, 3.712, 21.138], [4.872, 7.846, 21.428], [1.374, 2.598, 21.426], [10.123, 5.183, 22.526], [3.764, 0.302, 17.069], [6.636, 1.094, 18.802], [1.555, 8.828, 15.853], [4.871, 2.596, 21.43], [6.621, 1.188, 20.945], [3.662, 8.221, 11.447], [1.525, 5.974, 15.291], [4.849, 3.485, 18.003], [8.58, 10.273, 18.819], [4.527, 8.838, 15.643], [4.721, 3.977, 9.577], [10.1, 2.436, 14.329], [1.281, 8.735, 17.669], [4.135, 0.003, 15.391], [1.361, 9.703, 14.341], [10.286, 5.782, 14.047], [3.027, 8.034, 17.647], [1.95, 3.093, 14.89], [7.392, 5.582, 12.4], [6.615, 10.219, 17.272], [4.307, 4.033, 13.35]]}, "structure_after_r2SCAN": {"cell_angstrom": [10.5, 10.5, 28.0], "elements": "O Si O Si O O O Si O O Si Si O O Si Si O Si O Si O O O O O O Si O O Si Si O Si O O O O O O O O O Si O Si Si Si Si O O O O O O O O Si Si O O O O Si Si O O Si O O O O Si O O Hf O Hf O O O O O O O Hf Hf O Hf O O O O O O O O O O O Hf O Hf O O O Hf Hf O Hf O Hf O O O O Hf O O O O O Hf Hf Hf O Hf O Hf O O O O O Hf Hf O Hf Hf Hf O Hf O Hf O O O Al O O Na Na Al Al Al Na O O Na O O", "tags": "1001101011100111000101100011100111001000000110010111100010001011001111101211211111111112221221112222222121112221222121212221111122212112222111221111111111111111", "positions_angstrom": [[6.139, 2.411, 17.362], [8.084, 5.656, 6.467], [2.458, 1.23, 7.664], [1.626, 2.148, 10.901], [4.116, 6.149, 9.794], [4.621, 7.228, 5.372], [2.421, 3.028, 9.734], [8.967, 0.831, 7.052], [5.265, 6.172, 12.163], [5.847, 7.914, 10.153], [4.14, 5.404, 13.144], [7.81, 8.662, 6.669], [7.625, 8.585, 8.302], [8.51, 8.465, 12.755], [2.275, 7.35, 12.033], [6.553, 9.136, 9.393], [8.011, 5.58, 8.096], [2.859, 3.557, 5.634], [8.404, 7.239, 6.14], [8.613, 8.692, 11.158], [5.014, 1.647, 7.11], [7.445, 9.705, 10.613], [2.718, 1.781, 11.979], [6.356, 9.006, 6.037], [0.539, 3.223, 7.832], [4.599, 8.04, 7.836], [6.818, 2.627, 11.088], [9.284, 4.691, 10.24], [8.513, 7.183, 10.464], [5.016, 5.669, 5.786], [3.93, 6.607, 8.262], [6.301, 1.882, 12.469], [1.205, 7.393, 9.107], [2.723, 5.824, 12.41], [9.648, 1.973, 6.103], [4.716, 5.544, 7.364], [1.161, 0.823, 10.13], [10.43, 6.488, 8.82], [6.643, 5.344, 5.702], [5.637, 10.237, 8.626], [2.336, 6.854, 8.02], [2.965, 3.714, 7.246], [6.07, 1.26, 8.257], [5.02, 1.099, 14.57], [4.752, 7.116, 10.967], [10.417, 3.417, 6.313], [4.815, 8.59, 6.306], [8.651, 9.499, 14.068], [9.85, 0.458, 8.346], [9.924, 9.533, 10.77], [9.103, 4.263, 12.874], [6.456, 4.145, 11.02], [1.397, 7.183, 10.698], [3.967, 4.629, 5.04], [7.546, 1.38, 7.61], [0.984, 8.976, 8.912], [6.597, 1.461, 14.027], [3.644, 0.997, 6.522], [3.87, 9.921, 6.091], [9.304, 4.615, 6.083], [8.436, 2.352, 11.03], [1.226, 3.705, 5.331], [8.998, 5.998, 9.385], [9.399, 3.618, 11.464], [8.76, 9.914, 6.264], [3.258, 1.998, 5.275], [0.179, 10.223, 9.518], [7.467, 0.092, 13.942], [6.041, 2.022, 9.687], [0.414, 2.992, 11.479], [7.42, 2.489, 14.983], [2.073, 2.758, 8.198], [8.438, 8.623, 15.393], [2.848, 8.592, 21.003], [8.193, 2.95, 16.909], [6.315, 7.268, 17.25], [1.096, 7.478, 21.288], [2.956, 2.679, 17.351], [1.033, 4.878, 18.347], [2.568, 0.156, 14.279], [1.664, 8.099, 13.299], [8.021, 4.792, 18.143], [8.121, 2.022, 19.069], [4.248, 6.151, 14.524], [2.784, 0.906, 18.592], [2.846, 5.999, 18.674], [8.064, 7.18, 19.178], [9.847, 10.065, 22.391], [8.095, 3.663, 22.817], [4.594, 3.662, 22.825], [3.081, 5.339, 16.779], [8.098, 0.857, 22.766], [1.098, 8.917, 22.815], [4.616, 7.205, 19.164], [4.754, 4.704, 18.608], [1.059, 1.924, 19.179], [9.846, 8.593, 21.002], [8.095, 8.915, 22.817], [4.596, 6.106, 22.768], [2.848, 4.812, 22.393], [9.843, 0.816, 20.807], [2.848, 10.062, 22.394], [1.093, 6.107, 22.76], [9.883, 7.488, 17.39], [1.092, 0.858, 22.764], [9.902, 0.759, 18.675], [9.824, 5.939, 18.67], [10.123, 10.189, 13.989], [6.346, 10.063, 22.394], [2.849, 3.343, 21.002], [8.095, 2.227, 21.291], [1.029, 10.013, 18.287], [6.342, 3.344, 21.004], [2.848, 0.816, 20.811], [4.597, 8.914, 22.821], [1.409, 4.097, 16.357], [6.341, 6.066, 20.812], [4.648, 10.014, 19.096], [6.344, 8.594, 21.001], [1.069, 7.261, 19.187], [9.846, 6.065, 20.807], [8.095, 7.478, 21.291], [6.345, 4.812, 22.395], [2.728, 6.965, 15.503], [4.563, 1.984, 19.217], [7.969, 8.48, 17.338], [9.834, 4.016, 16.299], [4.689, 8.708, 17.595], [1.099, 3.665, 22.817], [2.848, 6.066, 20.81], [4.6, 0.857, 22.77], [9.426, 1.428, 16.871], [8.098, 6.104, 22.761], [3.239, 2.162, 13.796], [6.382, 5.913, 18.736], [9.847, 3.341, 21.002], [4.596, 7.476, 21.292], [1.098, 2.227, 21.29], [9.847, 4.813, 22.39], [3.564, 0.038, 16.947], [6.345, 0.74, 18.67], [1.279, 8.589, 15.807], [4.595, 2.226, 21.294], [6.345, 0.818, 20.81], [3.634, 8.129, 11.53], [1.228, 5.702, 15.18], [4.583, 3.134, 17.868], [8.35, 9.916, 18.681], [4.264, 8.575, 15.509], [4.598, 3.924, 9.877], [9.902, 2.28, 14.288], [1.013, 8.383, 17.595], [3.967, -0.243, 15.276], [1.202, 9.499, 14.325], [9.662, 5.665, 14.529], [2.765, 7.705, 17.516], [1.744, 2.874, 14.764], [7.446, 5.678, 12.237], [6.367, 9.87, 17.153], [4.241, 3.818, 13.275]]}, "run_times": ["melt and quench of 2 cells with the learned potential PET-MAD, 64 runs (160 atoms): 2,497 to 6,176 s each on 4 vCPUs (AMD EPYC, Intel Xeon).", "r²SCAN relaxation, 125 runs (160 atoms): 102 to 936 s each on 16 vCPUs (AMD EPYC, Intel Xeon).", "HSE06 single point, 4 runs (160 atoms): 386 to 855 s each on 16 vCPUs (AMD EPYC, Intel Xeon)."]}